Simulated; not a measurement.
{"formula": "Sc6RuZn5", "space_group": "Cmmm", "property": "Bader charges", "method": {"name": "r²SCAN, with Bader's analysis of the density", "program": "our DFT code", "known_error": "In our tests on over 100 crystals, our DFT code's and VASP's mean charges of an element differed by 0.01 e in the median, and by about 0.3 e at most, in perchlorates, where our DFT code's match a calculation with all the electrons."}, "notes": ["Sites are numbered by element in the order of the structure's list, and are given only where an element's atoms differ by 0.05 e or more.", "A Bader charge is not an oxidation state: in a salt it's usually smaller, and in an alloy it also counts how the atoms share the space.", "Our own script averages the atoms' charges, and gives any maximum of the density on a bond between two like atoms of a non-metal or metalloid to those atoms.", "Electrons between the atoms, as in an electride, count as an atom's unless the density has a maximum there."], "structure": {"cell": {"a": 4.659, "b": 13.97, "c": 6.663}, "sites": [["Sc", "4k", 0, 0, 0.2404], ["Sc", "8n", 0, 0.3375, 0.2435], ["Ru", "2b", 0.5, 0, 0], ["Zn", "2c", 0.5, 0, 0.5], ["Zn", "4i", 0, 0.167, 0], ["Zn", "4j", 0, 0.1677, 0.5]], "relaxed_in": "r²SCAN", "starting_structure": "a calculated one from the Alexandria database"}, "values": {"mean_charges_e": {"Sc": 1.46, "Ru": -2.22, "Zn": -1.31}, "charges_of_unlike_sites_e": {"Zn1": -1.24, "Zn2": -1.29, "Zn3": -1.37}, "mean_basin_volumes_Å3": {"Sc": 11.8, "Ru": 28.4, "Zn": 23.5}}, "ground_state": {"method": "r²SCAN", "program": "our DFT code", "energy_above_hull_meV_per_atom": 0, "magnetic_order": "none"}, "run_times": {"this_property": ["Our DFT code, r²SCAN single point with Bader charges (12 atoms, 432 k-points): 17 s on 16 vCPUs (AMD EPYC)."]}}